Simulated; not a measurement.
{"formula": "AuIn2PuO8", "space_group": "C2/m", "property": "magnetic ground state among collinear orders", "method": {"name": "r²SCAN+U (U = 1 eV on Pu)", "program": "dft", "known_error": "Our tests don't give its error for the magnetic order of a compound of Np or Pu, and it can choose the wrong order, or give one to a crystal that really has none."}, "notes": ["The moments are spins alone, and a site's is that within a sphere whose radius is about 0.4 of its atom's shortest bond.", "A label such as O2 counts that element's sites, in the structure's order.", "The values with spin–orbit coupling rest on a further run, with no atom moved and the spins started along c. All the others leave it out. A small change in an actinide's spin doesn't show that the coupling matters little.", "The moments on plutonium are the spins alone, without the orbital moment, which opposes the spin and is usually as large or larger. The real moments on plutonium, and their order, may be quite different, or they may vanish."], "caution": "Some of these results are doubtful; see the notes after them.", "values": {"magnetic_order": "antiferromagnetic", "kind_of_order_is_decided_in_this_method": true, "net_moment_μB_per_formula_unit": 0.0, "site_moments_μB": {"Pu": [1.09, -1.09], "O2": [0.07, -0.07], "O3": [0.05, -0.05], "O4": [0.06, -0.06]}, "with_spin_orbit": {"sizes_of_spin_moments_μB": {"Pu": 0.99}}, "without_it_on_the_same_k_points": {"sizes_of_spin_moments_μB": {"Pu": 1.09}}, "list_of_orders": [{"order": "the ground state's order (spins opposed in half of the Pu–Pu pairs at 4.91 Å and none at 6.76 Å)", "energy_meV_per_magnetic_atom": -4.4}, {"order": "spins opposed in half of the Pu–Pu pairs at 4.91 Å and all at 6.76 Å", "energy_meV_per_magnetic_atom": -4.3}, {"order": "spins opposed in all of the Pu–Pu pairs at 4.91 Å and none at 6.76 Å", "energy_meV_per_magnetic_atom": -0.3}, {"order": "spins opposed in all of the Pu–Pu pairs at 4.91 Å and all at 6.76 Å", "energy_meV_per_magnetic_atom": -0.2}, {"order": "parallel spins", "energy_meV_per_magnetic_atom": 0}]}, "structure": {"cell": {"a": 7.211, "b": 6.665, "c": 6.757, "beta": 97.12}, "sites": [["Au", "2a", 0, 0, 0], ["In", "4i", 0.4677, 0, 0.2383], ["Pu", "2c", 0, 0, 0.5], ["O", "4g", 0, 0.3009, 0], ["O", "4h", 0, 0.3034, 0.5], ["O", "4i", 0.1721, 0, 0.2525], ["O", "4i", 0.2121, 0, 0.6762]], "relaxed_in": "r²SCAN+U (U = 1 eV on Pu)", "starting_structure": "a calculated one from the Alexandria database"}, "ground_state": {"method": "r²SCAN+U", "program": "dft", "energy_above_hull_meV_per_atom": 125}, "notes_on_the_results": {"notes": ["By their coarse meshes of k-points, the list's energies can be several meV off.", "Spins are opposed in half of the Pu–Pu pairs at 4.91 Å and in all at 6.67 Å. The spins form alternating (110) layers, 4.9 Å apart.", "This is the lowest state found from seven collinear starts. The list's distances and energies, per Pu, are from rougher runs with fewer k-points, on the structure relaxed from parallel spins. With the full k-points, and relaxed only where that promised a gain, this state lies 4.4 meV per Pu below parallel spins. Relaxing this order promised next to no gain, so its structure is the one to which the parallel start relaxed. The list leaves out further states, from +0.1 up.", "The electrons with a U may settle in several states, and this is the lowest that a search found in this cell."]}}